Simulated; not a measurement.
{"formula": "Y8Ni2S", "space_group": "C2/m", "property": "altermagnetism and spin splitting", "method": {"name": "r²SCAN", "program": "dft", "known_error": "Its classing of a given order agreed with a second analysis for all 137 antiferromagnets in our tests, so it is as sure as the calculated order and structure."}, "notes": ["The remaining notes are on the crystal's structure and ground state.", "r²SCAN can give a metal moments that are too large, or that the real one lacks, and can choose the wrong order."], "caution": "The crystal's structure or ground state is in some doubt; see the notes after the results.", "values": {"is_altermagnet": false, "largest_spin_moment_within_a_sphere_μB": 0.14}, "structure": {"cell": {"a": 18.087, "b": 3.693, "c": 8.94, "beta": 95.87}, "sites": [["Y", "4i", 0.0971, 0, 0.5594], ["Y", "4i", 0.1543, 0, 0.9725], ["Y", "4i", 0.2812, 0, 0.6792], ["Y", "4i", 0.4838, 0, 0.7795], ["Ni", "4i", 0.3264, 0, 0.2488], ["S", "2a", 0, 0, 0]], "relaxed_in": "r²SCAN", "starting_structure": "a calculated one from the Alexandria database"}, "ground_state": {"method": "r²SCAN", "program": "dft", "energy_above_hull_meV_per_atom": 38, "magnetic_order": "antiferromagnetic", "kind_of_order_is_decided_in_this_method": false}, "notes_on_the_results": {"notes": ["In the calculated order, spins are parallel out to 3.69 Å, and opposed in all of the Y4–Y4 pairs at 3.93 Å and in all at 5.09 Å. An element's sites are numbered as they come in the structure. The real crystal's pattern can be another.", "It isn't an altermagnet, since an inversion takes one spin's atoms to the other's, which makes the two spins' bands the same at every k-point. None of the orders that were searched is one.", "The remaining notes are on the crystal's structure and ground state.", "The magnetic order is undecided, since the lowest states are too close to rank with confidence.", "Against the structure on which the magnetic orders were first compared, the lowest one's relaxation shifts atoms by up to 0.06 Å."]}}